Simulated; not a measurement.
{"formula": "Y2Sc4Al3C3", "space_group": "C2/c", "property": "surface energy and work function", "of": {"face": "(1 1 0)", "terminations": ["Al, with Y at 0.25 Å, C at 0.43 Å, Y at 0.61 Å, Al at 0.85 Å, Y at 1.08 Å, C at 1.28 Å, Sc at 1.39 Å, Sc at 1.95 Å and C at 2.13 Å beneath it as cut", "Y, with C at 0.20 Å and Sc at 0.32 Å beneath it as cut"]}, "method": {"name": "r²SCAN on a slab", "program": "dft", "known_error": "In our r²SCAN tests on four faces of Fe and Ni, work functions were 0.25 to 1.0 eV too low, and Fe's mean surface energy matched measurement; other magnets' are untested."}, "notes": ["The slab was started in the crystal's magnetic order, and no other was tried at the face.", "The surface stress is rough: in our test on one face of a metal, it went from 0.8 to 1.9 N/m with the mesh and the thickness.", "The slab's two sides differ, so its energy and stress are their means, and any pair of numbers is in the order of the terminations.", "The slab is bare and stoichiometric. A learned potential (PET-OMat) chose its cut and starting positions, from which r²SCAN relaxed it, with its middle held. A reconstruction may have been missed, and no other thickness was tried."], "caution": "The crystal's structure or ground state is in some doubt; see the notes after the results.", "values": {"mean_surface_energy_J_per_m2": 1.54, "work_function_eV": [3.09, 2.55], "mean_tensile_surface_stress_averaged_over_directions_N_per_m": 0.6, "outer_atoms_move_out_from_slab_middle_A": [{"Al": -0.45}, {"Y": -0.23}]}, "structure": {"cell": {"a": 10.12, "b": 5.843, "c": 15.263, "beta": 102.94}, "sites": [["Y", "8f", 0.0468, 0.0824, 0.895], ["Sc", "8f", 0.1092, 0.4121, 0.0771], ["Sc", "8f", 0.2265, 0.4185, 0.4229], ["Al", "4e", 0, 0.4221, 0.25], ["Al", "8f", 0.2467, 0.1619, 0.2501], ["C", "4c", 0.25, 0.25, 0], ["C", "8f", 0.0848, 0.2544, 0.4998]], "relaxed_in": "r²SCAN", "starting_structure": "a calculated one from the Open Quantum Materials Database", "slab": {"atoms": 72, "thickness_A": 15.1, "surface_cell": {"a": 5.84, "b": 15.25, "gamma": 79.1}}}, "ground_state": {"method": "r²SCAN", "program": "dft", "energy_above_hull_meV_per_atom": 69, "magnetic_order": "ferromagnetic", "kind_of_order_is_decided_in_this_method": false}, "notes_on_the_results": {"notes": ["The cut breaks 16.0 Y–Sc (3.32 to 3.42 Å), 11.4 Y–Al (3.58 to 3.65 Å), 5.7 Sc–Sc (3.02 to 3.39 Å), 4.6 Al–Al (2.92 Å), 4.6 Sc–Al (3.06 to 3.08 Å), 4.6 Sc–C (2.25 Å), 4.6 Y–C (2.51 Å) and 1.1 Y–Y (3.67 Å) bonds per nm², for the two new faces together.", "Another cut of this face gives 1.54 J/m², as the mean of its two sides.", "The remaining notes are on the crystal's structure and ground state.", "The magnetic order is undecided, since the lowest states are too close to rank with confidence. DFT often gives a metal weak moments that the real one lacks, so this one's may not be real."]}, "run_times": {"this_property": ["The learned potential PET-OMat, first guess at the structure, which DFT may not use (24 atoms): 8 s on 4 vCPUs (AMD EPYC).", "The learned potential PET-OMat, screening and relaxations of candidate slabs, 3 runs (at most 96 atoms): from 39 s (1 face) to 3.2 min (15 faces) on 16 vCPUs (AMD EPYC), summing to 4.6 min.", "r²SCAN relaxation in a fixed cell, 5 runs (spin-polarised, cell with vacuum): from 14 min (24 atoms, 49 k-points, 5 steps) to 1.7 h (72 atoms, 21 k-points, 7 steps) on 16 vCPUs (AMD EPYC), summing to 4.5 h.", "r²SCAN single point, 4 runs (24 atoms, spin-polarised): from 3.2 min (520 k-points) to 5.4 min (100 k-points, cell with vacuum) on 16 vCPUs (AMD EPYC), summing to 17 min.", "r²SCAN single point, 4 runs (72 atoms, 40 k-points, spin-polarised, cell with vacuum): 13 to 73 min each on 32 vCPUs, summing to 2.3 h.", "Together these used 152 vCPU-hours.", "These runs were for 4 cuts of its faces together."]}}